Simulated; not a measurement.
{"formula": "C18H18AuN6NaO2S6", "space_group": "P-1", "property": "spin–orbit splittings at the band edges", "method": {"name": "r²SCAN with spin–orbit coupling", "program": "dft", "known_error": "In our tests on 11 semiconductors with no atom heavier than tellurium, r²SCAN's split-off energies were typically 5% under the measured ones (in Carrier and Wei, arXiv:cond-mat/0403409), while its gaps are usually too narrow, and its spin splittings have had only one test against measurement (Sakano et al., arXiv:1205.3005)."}, "notes": ["The bands, and so the gap, were made self-consistent with spin–orbit coupling, with no atom moved.", "The crystal has an inversion, which with time reversal keeps every level twofold, so no band's spins are split.", "The remaining notes are on the crystal's structure and ground state.", "In our tests on compounds of Rh, Ir, Pd, Pt or Au with oxygen or a halogen, the gap in r²SCAN+rVV10 was typically 30 to 50% narrower than HSE06's, which may itself be too wide."], "structure": {"cell": {"a": 8.453, "b": 8.46, "c": 9.099, "alpha": 104, "beta": 95.68, "gamma": 101.73}, "sites": [["Na", "1a", 0, 0, 0], ["Au", "1b", 0, 0, 0.5], ["C", "2i", 0.0437, 0.5334, 0.7912], ["C", "2i", 0.0563, 0.3714, 0.7274], ["C", "2i", 0.1465, 0.6268, 0.9288], ["C", "2i", 0.1667, 0.2974, 0.8034], ["C", "2i", 0.2615, 0.5539, 0.0012], ["C", "2i", 0.2701, 0.3882, 0.9371], ["C", "2i", 0.2811, 0.2238, 0.3067], ["C", "2i", 0.4382, 0.7553, 0.7415], ["C", "2i", 0.4998, 0.2987, 0.5229], ["O", "2i", 0.2195, 0.1737, 0.17], ["N", "2i", 0.1565, 0.7876, 0.004], ["N", "2i", 0.3547, 0.6601, 0.1293], ["N", "2i", 0.4405, 0.2558, 0.36], ["H", "2i", 0.04, 0.4103, 0.2651], ["H", "2i", 0.2061, 0.2461, 0.3985], ["H", "2i", 0.3541, 0.3327, 0.9932], ["H", "2i", 0.3523, 0.6333, 0.7174], ["H", "2i", 0.3695, 0.8472, 0.7232], ["H", "2i", 0.3999, 0.3132, 0.5881], ["H", "2i", 0.4045, 0.5854, 0.4424], ["H", "2i", 0.447, 0.8001, 0.4497], ["H", "2i", 0.4992, 0.793, 0.8598], ["S", "2i", 0.0629, 0.7387, 0.4507], ["S", "2i", 0.1724, 0.0866, 0.7334], ["S", "2i", 0.2994, 0.8344, 0.151]], "relaxed_in": "r²SCAN+rVV10", "starting_structure": "a measured one from the Crystallography Open Database"}, "values": {"r²SCAN_gap_without_the_coupling_eV": 1.55, "r²SCAN_gap_with_the_coupling_eV": 1.57, "valence_top_at": "Γ", "conduction_bottom_at": "Γ", "valence_spin_splitting_meV": 0, "valence_spin_splitting_coefficient_α_eV_Å": 0, "conduction_spin_splitting_meV": 0, "conduction_spin_splitting_coefficient_α_eV_Å": 0}, "ground_state": {"method": "r²SCAN+rVV10", "program": "dft", "energy_above_hull_meV_per_atom": 202, "magnetic_order": "none"}, "notes_on_the_results": {"notes": ["Without the coupling, neither edge is a threefold level that lies clear of the other bands, so no split-off energy is given."]}, "run_times": {"this_property": ["r²SCAN single point, 2 runs (52 atoms): 11 s (18 k-points) and 25 s (75 k-points) on 16 vCPUs (AMD EPYC).", "r²SCAN single point with band energies, 2 runs (52 atoms, 18 k-points): 12 s (bands at 22 k-points) and 24 s (bands at 76 k-points) on 16 vCPUs (AMD EPYC).", "r²SCAN+SOC single point with band energies (52 atoms, 18 k-points, with a search for the band edges over many further k-points): 38 s on 16 vCPUs (AMD EPYC).", "Together these used 29 vCPU-minutes."]}}